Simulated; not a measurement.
{"formula": "Ti2WZn", "space_group": "P4/mmm", "property": "Bader charges", "method": {"name": "r²SCAN, with Bader's analysis of the density", "program": "our DFT code", "known_error": "In our tests on over 100 crystals, our DFT code's and VASP's mean charges of an element differed by 0.01 e in the median, and by about 0.3 e at most, in perchlorates, where our DFT code's match a calculation with all the electrons."}, "notes": ["A Bader charge is not an oxidation state: in a salt it's usually smaller, and in an alloy it also counts how the atoms share the space.", "Our own script averages the atoms' charges, and gives any maximum of the density on a bond between two like atoms of a non-metal or metalloid to those atoms.", "Electrons between the atoms, as in an electride, count as an atom's unless the density has a maximum there.", "The values leave out spin–orbit coupling."], "values": {"mean_charges_e": {"Ti": 1.16, "W": -1.4, "Zn": -0.92}, "mean_basin_volumes_Å3": {"Ti": 10.7, "W": 23.3, "Zn": 17.3}}, "structure": {"cell": {"a": 4.33, "c": 3.302}, "sites": [["Ti", "2e", 0, 0.5, 0.5], ["W", "1a", 0, 0, 0], ["Zn", "1c", 0.5, 0.5, 0]], "relaxed_in": "r²SCAN", "starting_structure": "a calculated one from the Alexandria database"}, "ground_state": {"method": "r²SCAN", "program": "our DFT code", "energy_above_hull_meV_per_atom": 78, "magnetic_order": "none"}, "run_times": {"this_property": ["Our DFT code, r²SCAN single point with Bader charges (4 atoms, 3,380 k-points): 39 s on 4 vCPUs (Intel Xeon)."]}}